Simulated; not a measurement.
{"formula": "La8CO4N3", "space_group": "R-3m", "property": "electric field gradients and quadrupole couplings", "method": {"name": "r²SCAN", "program": "dft", "known_error": "In our tests on 74 crystals, 83 quadrupole couplings of various elements lay typically 10% from the measured ones, and within 25% four times in five, though small ones can be far off."}, "notes": ["The gradients are for atoms at rest. Vzz is the tensor's principal value of largest size. A coupling is the size of eQVzz/h, for the isotope's tabulated quadrupole moment Q (Stone, IAEA, INDC(NDS)-0833, 2021). A site's number counts its element's sites in the structure's order."], "caution": "Some of these results are doubtful; see the notes after them.", "structure": {"cell": {"a": 7.437, "c": 18.157}, "sites": [["La", "6c", 0, 0, 0.2524], ["La", "18h", 0.1671, 0.8329, 0.0821], ["C", "3a", 0, 0, 0], ["O", "3b", 0, 0, 0.5], ["O", "9d", 0.5, 0, 0.5], ["N", "9e", 0.5, 0, 0]], "relaxed_in": "r²SCAN", "starting_structure": "a guess, made by putting other elements into another crystal's structure, and relaxing or resizing it with learned potentials"}, "values": {"sites": {"La1": {"Vzz_1e21_V_per_m2": 1.16, "asymmetry": 0.0, "isotope": "139La", "quadrupole_coupling_size_MHz": 5.78, "highest_NQR_line_MHz": 1.24}, "La2": {"Vzz_1e21_V_per_m2": -4.93, "asymmetry": 0.26, "isotope": "139La", "quadrupole_coupling_size_MHz": 24.6, "highest_NQR_line_MHz": 5.23}, "C": {"Vzz_1e21_V_per_m2": 0.12, "asymmetry": 0.0}, "O1": {"Vzz_1e21_V_per_m2": -0.24, "asymmetry": 0.0, "isotope": "17O", "quadrupole_coupling_size_MHz": 0.15, "highest_NQR_line_MHz": 0.045}, "O2": {"Vzz_1e21_V_per_m2": -0.51, "asymmetry": 0.78, "isotope": "17O", "quadrupole_coupling_size_MHz": 0.317, "highest_NQR_line_MHz": 0.087}, "N": {"Vzz_1e21_V_per_m2": 0.26, "asymmetry": 0.81, "Vzz_axis": "at 43° to its shortest bond (to La)", "isotope": "14N", "quadrupole_coupling_size_MHz": 0.131, "highest_NQR_line_MHz": 0.125}}}, "ground_state": {"method": "r²SCAN", "program": "dft", "energy_above_hull_meV_per_atom": 6, "magnetic_order": "none"}, "notes_on_the_results": {"notes": ["By Löwdin's projections, N's p orbital along the axis of Vzz holds 1.37 electrons, and the two across it 1.38 each on average. These counts move charge from anions to cations, so they compare only between sites with like neighbours, and to about 0.03 electron. In our tests an imbalance of under 0.2 electron followed the gradient poorly.", "At La1, La2, C, O1 and O2, a coarser mesh of k-points may change the gradient by up to a quarter, or by 0.04 × 10²¹ V/m² where it is small.", "Where the asymmetry is near 1, Vzz's sign and axis say little."]}, "run_times": {"this_property": ["r²SCAN single point with electric field gradients, 2 runs (16 atoms): 8 s (7×7×7 k-mesh) and 14 s (9×9×9 k-mesh) on 16 vCPUs (AMD EPYC).", "r²SCAN single point (16 atoms, 9×9×9 k-mesh): 19 s on 16 vCPUs (AMD EPYC).", "Together these used 11 vCPU-minutes."]}}